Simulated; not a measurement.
{"property": "XPS core-level shifts at a defect", "host": "silicon", "formula": "Si", "space_group": "Fd-3m", "defect": "In on a site of Si next to an interstitial O", "symbol": "In_Si–O_i(+1)", "charge": 1, "series": ["Core-level shifts of O in silicon"], "method": "Every value is calculated by DFT, and not measured, in the plane-wave PAW program VASP 6.6.1. The cell has 216 sites, on a lattice from r²SCAN in our DFT code, with one mean-value k-point, a cutoff of 410 eV and the PAW files In_d, O and Si_GW. The start is the lowest state of this charge in an earlier search of many sites, shapes and spins, in r²SCAN and HSE06. Its relaxation is in the meta-GGA r²SCAN, as a closed shell. That state's bonds, charges and core levels are used to choose at most three atoms, within 5.5 Å of the defect. On that structure, r²SCAN, the screened hybrid HSE06 and the GGA PBEsol give each one's binding energy as the difference of two total energies (ΔSCF), without and with a whole core hole. Its electron leaves the cell, the valence electrons relax, and the atoms and the other core electrons are held. The hole has no spin, and there is no spin–orbit coupling. Such an energy holds a constant of the PAW file, so only its shift is given, from a reference in the same supercell. Our own code aligns each cell with the perfect one by its far atoms' core levels, and takes out the potential of a charged defect's images, as Kumagai and Oba's point charges (Phys. Rev. B 89, 195205) in the crystal's calculated static permittivity. The warm-ups start from neutral atoms' density, which in a charged cell draws a harmless warning from VASP's mixer (BRMIX).", "definitions": "A positive shift is to a higher binding energy. It's that between two peaks of one sample, with one Fermi level, in the limit of few defects. A defect that moves the Fermi level also moves all the peaks together, which isn't counted. A charged defect's own potential is counted, with no screening by free carriers or by a nearby defect of the other sign. The initial-state part is from the Kohn–Sham core level in the ground state, and the screening part is the rest, which is negative where the electrons screen the hole better than at the reference. The final state is the one that an SCF with a closed shell reached, and there are no satellites, widths or intensities. Few atoms lie beside a dilute defect, so a shift doesn't show that its peak could be seen. A small v is a vacancy.", "lab_check": "This method missed its lab check, whose mark was a mean miss of 25%. On 36 shifts of a host's atom with one or two known bonds changed, r²SCAN's mean miss was 0.63 eV, or 56% of the measured shifts' mean size (59% in HSE06 and 52% in PBEsol). Of the 34 that were measured at 0.3 eV or more, it gave 33 the right sign and 1 almost no shift, but it gave the smaller shift of Si–H in silicon the wrong sign. All are lines of O, C, Si, Ge or As, so no metal's line was checked, and none was measured at a lone defect in a bulk crystal. They are of the same bond at a surface, at an interface or in a film, where its strain, screening and charge differ. Our shift was too large in 13 of the 14 where our defect was charged (mostly O–H), and too small in 15 of the 22 where it was neutral. On 6 shifts between two forms of a guest, mostly in heavily doped or implanted samples, r²SCAN's mean miss was 2.55 eV (89%), with every sign right. Most of that miss is from two shifts in SiO₂ between forms of opposite charge, which it made about 2.5 times too large.", "known_error": "In our tests in r²SCAN, a cell about twice as large moved 35 shifts at 16 charged defects by a mean 0.02 eV (1.5% of their mean size) and at most 0.08, and 12 shifts at 6 neutral ones by a mean 0.04 eV (6%) and at most 0.15, at a deep defect in silicon. A cutoff of 600 eV with harder PAW files for the light elements moved 20 shifts by a mean 0.01 eV (0.7%). Like atoms' core levels in the perfect cells differ by up to 0.04 eV, and mostly by under 0.01, so a shift of under 0.1 eV means little. Searching 61 defects again, with three times the random moves, found a lower state at 7 of their 183 stable charges (4%).", "notes": ["With one k-point, atoms that should be alike beside a deep defect in silicon can differ in their places and shifts, and the most shifted of them is the one given. ", "In our tests on a few gas molecules, the frozen core of this PAW file for Si made Si 2p shifts about 10% larger than all-electron ΔSCF's in PySCF with bonds to F or Cl, and about 20% with bonds to O."], "lines": [{"line": "O 1s", "atom": "O1", "which": "the defect's own O", "neighbours_in_r²SCAN": "2 Si at 1.64 to 1.68 Å", "against": "the line of O_i(0) in the same crystal", "note": "With the hole the lowest empty level lies only 0.19 eV in r²SCAN and 0.15 eV in PBEsol above the highest filled one, at this k-point, and the far atoms feel only part of the charge that they do of a hole in the perfect crystal (65% in r²SCAN and 65% in PBEsol). So some charge may have fallen towards that hole, or another final state may lie close by, and this shift is less sure.", "shift_eV": {"r²SCAN": 0.75, "HSE06": 0.91, "PBEsol": 0.66}, "agreement_between_methods": "The three methods agree on the sign. They span 0.25 eV, or 32% of their mean size.", "parts_in_r²SCAN_eV": {"initial_state": 1.18, "screening": -0.43}, "alignment_and_images_included_in_r²SCAN_eV": 0.22, "reference_sites_in_r²SCAN": [{"neighbours": "2 Si at 1.61 Å"}]}, {"line": "In 3d", "atom": "In2", "which": "the defect's own In", "neighbours_in_r²SCAN": "4 Si at 2.49 to 2.79 Å and 1 O at 2.62 Å", "against": "the line of In_Si(-1) in the same crystal", "no_value": {"r²SCAN": "With the core hole, the far atoms feel about half of the usual charge or less, by a rough test of ours. So unless a filled defect level is only polarised, the valence band may have given the defect much of an electron, leaving a hole spread over the cell, whose energy this cell can't give."}}, {"line": "Si 2p", "atom": "Si3", "which": "the Si whose bonds the defect changes most, or one of several such, which is on or near a site of its own, 1.6 Å from the nearest part of the defect", "neighbours_in_r²SCAN": "1 O at 1.64 Å, 2 Si at 2.29 to 2.30 Å and 1 In at 2.79 Å", "against": "the line of Si in the perfect crystal", "no_value": {"r²SCAN": "With the core hole, the far atoms feel about half of the usual charge or less, by a rough test of ours. So unless a filled defect level is only polarised, the valence band may have given the defect much of an electron, leaving a hole spread over the cell, whose energy this cell can't give."}}], "structure_in_r²SCAN": {"shape": "One O lies between the sites, with 2 Si at 1.64 to 1.68 Å. One In lies on a 4-fold site of Si, with 4 Si at 2.49 to 2.79 Å and 1 O at 2.62 Å. Those two atoms are 2.62 Å apart. Of the host's other atoms, these have drawn apart: Si–Si from 2.36 to 3.12 Å.", "largest_force_eV_per_Å": 0.03, "triplet_above_the_closed_shell_at_this_structure_and_k_point_eV": 0.37, "nearest_and_most_shifted_atoms": {"columns": "atom, x, y and z (Å from the defect's middle), and initial-state shift (eV; In 3d, O 1s and Si 2p) from its own site in the perfect crystal, or for one of the defect's own atoms from its reference", "rows": ["O1 -0.895 0.896 0.327 +1.18", "In2 0.895 -0.896 -0.326 +1.39", "Si3 -0.385 0.380 1.796 +1.36", "Si4 -1.984 1.983 -0.349 +0.91", "Si5 -0.725 -2.297 -1.595 -0.08", "Si6 2.300 0.723 -1.598 -0.08", "Si7 2.194 -2.193 1.502 +0.50", "Si8 -0.548 3.355 -1.568 +0.08", "Si9 -3.354 0.547 -1.568 +0.09", "Si10 0.966 1.960 2.771 +0.35", "Si11 -1.965 -0.963 2.775 +0.33", "Si12 -3.242 3.239 1.224 +0.27", "Si13 3.468 -3.468 -0.092 +0.51", "Si14 3.562 -0.774 -2.881 +0.18", "Si15 0.773 -3.563 -2.881 +0.20", "Si16 0.816 1.970 -2.901 +0.18", "Si17 2.182 3.282 1.232 +0.37", "Si18 -3.283 -2.183 1.234 +0.37", "Si19 -0.552 3.283 4.020 +0.40", "Si20 -3.290 0.549 4.023 +0.38"]}, "references": {"In_Si(-1)": "One In lies on a 4-fold site of Si, with 4 Si at 2.52 Å.", "O_i(0)": "One O lies between the sites, with 2 Si at 1.61 Å. Of the host's other atoms, these have drawn apart: Si–Si from 2.36 to 3.21 Å."}, "primitive_cell_Å": ["0.0000 2.7221 -2.7221", "-2.7221 -2.7221 0.0000", "0.0000 2.7221 2.7221"], "supercell_matrix": [[-3, -6, -3], [-3, 0, 3], [-3, 0, -3]], "nearest_image_Å": 16.3}, "run_times": ["r²SCAN relaxation in VASP, with core levels and a triplet's single point, 2 runs (216 to 217 atoms): 1,166 to 2,702 s each on 16 vCPUs (AMD EPYC).", "r²SCAN relaxation of the perfect cell in VASP, with core levels and Bader charges (216 atoms): 645 s on 16 vCPUs (AMD EPYC).", "r²SCAN relaxation in VASP, with core levels, a triplet's single point and Bader charges (217 atoms): 2,161 s on 16 vCPUs (AMD EPYC).", "r²SCAN single point in VASP, and its Bader charges in critic2 (216 atoms): 600 s on 16 vCPUs (AMD EPYC).", "r²SCAN single points without a core hole and with each, in VASP, from a semilocal warm-up, 4 runs (216 to 217 atoms): 970 to 4,070 s each on 16 vCPUs (AMD EPYC).", "HSE06 single point without a core hole, in VASP, from a semilocal warm-up, 3 runs (216 to 217 atoms): 1,399 to 1,859 s each on 16 vCPUs (AMD EPYC).", "HSE06 single point with a core hole, in VASP, from a semilocal warm-up, 3 runs (216 to 217 atoms): 1,311 to 2,084 s each on 16 vCPUs (AMD EPYC).", "PBEsol single points without a core hole and with each, in VASP, from a semilocal warm-up, 3 runs (216 to 217 atoms): 415 to 2,175 s each on 16 vCPUs (AMD EPYC).", "PBEsol single point without a core hole, in VASP, from a semilocal warm-up (216 atoms): 205 s on 16 vCPUs (AMD EPYC)."]}